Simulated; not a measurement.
{"formula": "HfTiRh4Zn2", "space_group": "P4/mmm", "property": "relaxed structure and formation energy", "method": {"name": "r²SCAN", "program": "dft", "known_error": "On alloys and other crystals with few anions or none in our tests, it missed measured formation enthalpies by 0.05 eV per atom and volumes by 1.5% on average. Its competing phases and elements may have used any of our builds. Put on one zero, their energies agreed within 0.13 meV per atom in nine of ten, but about one magnetic run in fifty ended in another state."}, "notes": ["A learned potential took the relaxation's first steps, and DFT finished it. No distortion of lower symmetry was looked for, except any that an order of spins or orbitals brings, so the crystal may be unstable against one.", "The values with spin–orbit coupling rest on a further run, with no atom moved. All the others leave it out.", "The hull is built from a list of measured and predicted phases of these elements, in the same method. Most of those were relaxed by a learned potential and then loosely by DFT, which in a few left the potential's cell as it was.", "In our tests the cohesive energies of 22 transition metals missed by 0.4 eV per atom on average, and a compound carries its elements' errors in proportion.", "The states at the Fermi level are averaged over about 0.1 eV.", "A label such as Zn1 counts that element's sites, in the structure's order.", "The formation energy is relative to hcp Hf, ω-Ti (lower in r²SCAN than its usual form), fcc Rh and hcp Zn.", "Our list of phases has no other structure of this formula, so none was compared."], "values": {"formation_energy_eV_per_atom": -0.873, "energy_above_hull_meV_per_atom": 5, "cohesive_energy_eV_per_atom": 5.34, "band_gap_eV": 0.0, "states_at_fermi_level_per_eV_per_atom": 0.14, "unenhanced_sommerfeld_coefficient_mJ_per_K2_per_mol_of_atoms": 0.32, "density_g_per_cm3": 11.04, "volume_Å3_per_atom": 14.45, "magnetic_order": "none", "formation_energy_with_spin_orbit_eV_per_atom": -0.874, "band_gap_with_spin_orbit_eV": 0.0, "states_at_fermi_level_with_spin_orbit_per_eV_per_atom": 0.13, "dimensions_of_bonding": 3, "is_polar": false, "nearest_neighbours_Å": {"Rh–Zn": 2.63, "Ti–Rh": 2.63, "Hf–Rh": 2.69}, "neighbours": {"Hf": "8 Rh at 2.69 Å and 6 Zn (4 at 3.06 and 2 at 3.08 Å)", "Ti": "8 Rh at 2.63 Å and 6 Zn (4 at 3.06 and 2 at 3.08 Å)", "Rh": "2 Ti at 2.63 Å, 4 Zn (2 at 2.63 and 2 at 2.69 Å), 2 Hf at 2.69 Å and 5 Rh (1 at 2.97 and 4 at 3.06 Å)", "Zn1": "8 Rh at 2.63 Å, 4 Ti at 3.06 Å and 2 Hf at 3.08 Å", "Zn2": "8 Rh at 2.69 Å, 4 Hf at 3.06 Å and 2 Ti at 3.08 Å"}, "lowest_mixture_of_other_formulas": [{"formula": "HfRh2Zn", "space_group": "Fm-3m", "share_of_atoms": 0.5, "formation_energy_eV_per_atom": -0.9, "structure_is_from": "the Materials Project"}, {"formula": "TiRh2Zn", "space_group": "Fm-3m", "share_of_atoms": 0.5, "formation_energy_eV_per_atom": -0.856, "structure_is_from": "the Materials Project"}], "energy_above_that_mixture_meV_per_atom": 5}, "structure": {"cell": {"a": 4.334, "c": 6.154}, "sites": [["Hf", "1a", 0, 0, 0], ["Ti", "1d", 0.5, 0.5, 0.5], ["Rh", "4i", 0, 0.5, 0.2584], ["Zn", "1b", 0, 0, 0.5], ["Zn", "1c", 0.5, 0.5, 0]], "relaxed_in": "r²SCAN", "before_relaxation": {"source": "a calculated one from the Open Quantum Materials Database", "space_group": "P4/mmm", "cell": {"a": 4.37, "c": 6.193}, "sites": [["Hf", "1a", 0, 0, 0], ["Ti", "1d", 0.5, 0.5, 0.5], ["Rh", "4i", 0, 0.5, 0.2586], ["Zn", "1b", 0, 0, 0.5], ["Zn", "1c", 0.5, 0.5, 0]]}}, "notes_on_the_results": {"notes": ["No lower state came from starting with parallel spins.", "Its electrons could fill whole bands, but these overlap the next by at least 0.77 eV."]}, "run_times": {"relaxation_and_ground_state": ["The learned potential PET-MAD, first guess at the structure, which DFT may not use (8 atoms): 12 s on 4 vCPUs (Intel Xeon).", "r²SCAN single point, 5 runs (8 atoms): from 8 s (256 k-points, light settings) to 16 s (768 k-points) on 4 vCPUs (AMD EPYC), summing to 58 s.", "r²SCAN relaxation (8 atoms, 360 k-points, 5 steps): 17 s on 4 vCPUs (AMD EPYC).", "r²SCAN single point with band energies (8 atoms, 392 k-points, bands at 186 k-points): 21 s on 4 vCPUs (AMD EPYC).", "r²SCAN single point with density of states (8 atoms, 245 k-points, 1,960-point k-mesh for the density of states): 14 s on 4 vCPUs (AMD EPYC).", "r²SCAN+SOC single point with density of states (8 atoms, 245 k-points, 1,960-point k-mesh for the density of states): 24 s on 16 vCPUs (AMD EPYC).", "Together these used 15 vCPU-minutes."]}}